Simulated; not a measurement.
{"formula": "TaBrCl4", "space_group": "P-1", "property": "orbital make-up of the electronic states", "method": {"name": "r²SCAN+rVV10, with Löwdin's projections of the states", "program": "our DFT code", "known_error": "In our tests on 61 crystals, our DFT code and VASP agreed within 0.05 eV on a centre and 1 point on a share nine times in ten, but another choice of orbitals often changes a share by 10 to 60% of itself, and typically moves a centre by 0.1 eV, or by 0.3 for an early metal's d and 0.7 for a metal's p."}, "notes": ["Our DFT code projects the states on free atoms' orbitals, made orthogonal by Löwdin's method, and our own script averages over energy, so counts and shares are approximate.", "A shell's centre is the mean energy of the middle 80% of its filled states, over all its element's atoms, and its marks are the means around their 10% and 90% points. Its count includes its share of the bonds, so a formally empty shell has one too.", "Energies are from the valence-band top, and states are counted down to −17 eV. A shell may have gaps between its marks, so its centre is a mean and needn't be a level. Weight in a distant band can pull a mark far out, and the centre too.", "The shares of the highest filled and the lowest empty state are means over any states that are degenerate with them. Those within 0.3 eV can differ, since a flatter band nearby can outweigh that state.", "The rest of the states lies in shells that aren't named, such as most elements' outer s, or in no orbital, as between the atoms. Most metals' empty p shells aren't projected on, so their neighbours' counts and shares take in part of that weight.", "These states are calculated without spin–orbit coupling, which would split Br 4p and Ta 5d.", "The remaining notes are on the crystal's structure and ground state.", "In a crystal of molecules, the gap in r²SCAN+rVV10 was typically 35 to 45% narrower than by G₀W₀ in our tests."], "values": {"filled_shells": {"Ta 5d": {"electrons_per_atom": 3.3, "centre_eV": null, "lower_mark_eV": null, "upper_mark_eV": -2.1}, "Br 4p": {"electrons_per_atom": 5.3, "centre_eV": -1.58, "lower_mark_eV": -3.8, "upper_mark_eV": -0.1}, "Cl 3p": {"electrons_per_atom": 5.3, "centre_eV": -2.06, "lower_mark_eV": -3.8, "upper_mark_eV": -0.6}}, "shares_within_0.3_eV_of_the_valence_band_top_percent": {"Br 4p": 59, "Cl 3p": 40}, "shares_within_0.3_eV_of_the_conduction_band_bottom_percent": {"Ta 5d": 70, "Cl 3p": 23, "Br 4p": 3, "the rest": 4}, "shares_of_the_highest_filled_state_percent": {"Br 4p": 61, "Cl 3p": 39}, "shares_of_the_lowest_empty_state_percent": {"Ta 5d": 73, "Cl 3p": 22, "the rest": 5}}, "structure": {"cell": {"a": 6.179, "b": 6.762, "c": 9.275, "alpha": 108.75, "beta": 90.9, "gamma": 115.63}, "sites": [["Ta", "2i", 0.1104, 0.2262, 0.2285], ["Br", "2i", 0.2611, 0.1923, 0.9534], ["Cl", "2i", 0.0727, 0.8114, 0.5655], ["Cl", "2i", 0.1116, 0.6118, 0.8459], ["Cl", "2i", 0.3056, 0.0097, 0.2507], ["Cl", "2i", 0.4482, 0.5778, 0.3387]], "relaxed_in": "r²SCAN+rVV10", "starting_structure": "a calculated one from the Open Quantum Materials Database"}, "ground_state": {"method": "r²SCAN+rVV10", "program": "our DFT code", "energy_above_hull_meV_per_atom": 2, "magnetic_order": "none"}, "notes_on_the_results": {"notes": ["Part of Ta 5d lies far down, among the s bands, which pull its lower mark down to −11.6 eV, and can pull its centre too, which comes out at −3.77 eV, so neither is given as a value."]}, "run_times": {"this_property": ["Our DFT code, r²SCAN+rVV10 single point with density of states (12 atoms, 75 k-points, 700-point k-mesh for the density of states): 47 s on 16 vCPUs (Intel Xeon)."]}}